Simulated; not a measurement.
{"formula": "RhAs3", "space_group": "Im-3", "property": "the elastic constants, and the bulk, shear and Young's moduli", "method": {"name": "small strains, starting from the crystal as relaxed in SCAN", "program": "VASP 6.6.1", "run_in": "SCAN", "as_run": ["VASP strained the relaxed crystal, in SCAN."], "in_general": "The cell is strained slightly along each independent direction, its atoms are relaxed, and the elastic constants are read from the stresses, in the ground state's own method and magnetic order. The moduli are Hill's means for a dense polycrystal at 0 K. They say how a perfect crystal gives at first, and nothing of when it yields or breaks. Our DFT code, VASP or ABINIT gives the forces and stresses, and our own scripts fit the constants to them. Outside our DFT code they also relax the atoms, and they correct VASP's stress for its cutoff."}, "notes": ["VASP strained the relaxed crystal, in SCAN."], "values": {"bulk_modulus_in_GPa": 133, "shear_modulus_in_GPa": 85, "Young's_modulus_in_GPa": 210}, "structure": {"cell": {"a": 8.458}, "sites": [["Rh", "8c", 0.25, 0.25, 0.25], ["As", "24g", 0, 0.1465, 0.3482]], "relaxed_in": "SCAN", "starting_structure": "a measured one from the Crystallography Open Database"}, "notes_on_the_results": {"notes": ["Elastic constants in GPa (atoms relaxed under strains of about 2%): C₁₁ = 254, C₁₂ = 72.3, C₄₄ = 81.1.", "A polycrystal, by Hill's mean: bulk modulus 133 GPa, shear modulus 84.8 GPa, Young's modulus 210 GPa, Poisson's ratio 0.24."]}, "run_times": {"this_calculation": ["The learned potential PET-OMat, finite-difference Hessian to precondition DFT's relaxation, 2 runs (16 atoms): 16 s each on 4 vCPUs (Intel Xeon).", "VASP, SCAN relaxation in a fixed cell for the elastic constants, 2 runs (16 atoms, 8×8×8 k-mesh, 3 steps): 34 to 38 min each on 32 vCPUs (AMD EPYC).", "Together these used 39 vCPU-hours."]}}